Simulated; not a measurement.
{"formula": "Sb2Te", "space_group": "Cmcm", "property": "phonon-limited electrical resistivity", "method": {"name": "Harmonic phonons and their coupling to the electrons by linear response in PBEsol, with spin–orbit coupling, and then the Boltzmann equation, whose result our own script scales to the converged plasma energy", "program": "dft", "known_error": "In our tests on 16 heavy metals it gave 0.6 to 1.3 times the measured resistivities, and typically 0.85 times."}, "notes": ["The mesh of phonons stands for a supercell 11 Å wide. The electrons' smearing of 0.4 eV, with which the phonons were calculated, can hide a weak charge-density wave. For the sums over the Fermi surface, the phonons and their coupling were interpolated onto a much denser mesh.", "The resistivity that is given without an axis is the inverse of the conductivity's mean over directions, the mean free path is a mean too, and the plasma energy a root mean square.", "In our tests on 19 superconductors, which were without spin–orbit coupling, λ in PBEsol missed the value inferred from experiment by a factor of 1.4 on average.", "It's in PBEsol since we don't run r²SCAN's linear response with spin–orbit coupling."], "caution": "Some of these results are doubtful; see the notes after them.", "structure": {"cell": {"a": 4.396, "b": 13.398, "c": 6.166}, "sites": [["Sb", "4c", 0, 0.0095, 0.25], ["Sb", "4c", 0, 0.6616, 0.25], ["Te", "4c", 0, 0.3356, 0.25]], "relaxed_in": "r²SCAN+rVV10", "starting_structure": "a calculated one from the Alexandria database"}, "values": {"resistivity_300K_microohm_cm": 21, "resistivity_by_axis_300K_microohm_cm": {"a": 23, "b": 17, "c": 26}, "resistivity_rise_300K_percent_per_K": 0.34, "resistivity_77K_microohm_cm": 4.7, "resistivity_of_8nm_wire_along_best_of_three_axes_300K_microohm_cm": 27, "current_weighted_mean_free_path_300K_nm": 5.0, "drude_lifetime_300K_fs": 4.2, "electronic_thermal_conductivity_by_wiedemann_franz_300K_W_per_m_K": 34, "plasma_energy_eV": 7.4, "plasma_energy_by_axis_eV": {"a": 7.3, "b": 8.4, "c": 6.2}, "root_mean_square_fermi_speed_1e6_m_per_s": 1.05, "states_of_both_spins_at_fermi_level_per_eV_per_atom": 0.56, "electron_phonon_coupling_lambda": 0.87, "transport_electron_phonon_coupling": 0.99, "phonon_energy_below_which_half_of_the_transport_coupling_lies_meV": 10, "phonon_energy_below_which_half_of_the_resistivity_at_77K_lies_meV": 9.5}, "ground_state": {"method": "r²SCAN+rVV10", "program": "dft", "energy_above_hull_meV_per_atom": 84, "magnetic_order": "none"}, "notes_on_the_results": {"notes": ["A separate calculation in r²SCAN, without spin–orbit coupling, found an imaginary harmonic phonon, of 3.8i meV. So the crystal may distort, or its softest phonons may depend much on the method or the meshes, and these values may be well off.", "The values aren't for the structure given, but for the one to which it relaxes again in PBEsol without dispersion forces or spin–orbit coupling, where its volume is 1.6% smaller and its cell's proportions change by 5%.", "The density of states is averaged over much less than 0.1 eV, and a mean over that range differs from it.", "In μΩ cm, the resistivity is 1207 times the transport coupling, λ_tr, over the square of the plasma energy in eV, times 0.99 for how fully 300 K excites the phonons, and times 0.98 for the rest: the current favours the states that scatter least, and the bands change within kT of the Fermi level. The rise with temperature and the value at 77 K are by Ziman's formula, which at 77 K lay 10 to 80% above the full Boltzmann equation in our tests.", "The wire is a square one along b, the best of three directions at right angles, whose walls scatter every electron diffusely. Wires in other directions may differ: in our two tests on cubic metals, they gave up to 7% more in NiAl, and about twice as much in ReO₃.", "The mean free path isn't scaled to the converged plasma energy, and its convergence with the mesh for the Fermi surface wasn't checked. With an eighth of the points on the mesh for the Fermi surface, the resistivity comes out 3% lower, and changes by up to 4% along single directions, and the wire's differs by 1%. The full mesh's density of states is within 3% of the converged one. The phonons' own mesh wasn't refined. At q = (0, 0, 0.5), q = (0, 1, 0), q = (0.5, 0.5, 0) and q = (0.5, 0.5, 0.5) in the reciprocal axes of the cell that is given, where a distortion would double the primitive cell, the phonons are merely interpolated, so an instability there could be missed. Correcting the interpolated phonons on a finer mesh of k-points moves λ by an estimated 19%, so it is rougher than usual.", "The remaining notes are on the crystal's structure and ground state.", "Another structure of this formula, one from the Materials Project in space group P-3m1, whose strongest bonds, judged by their lengths, form layers, lies 80 meV per atom below the crystal."]}, "run_times": {"this_property": ["PBEsol single point, 2 runs (6 atoms): 4 s (48 k-points) and 11 s (480 k-points) on 4 vCPUs (Intel Xeon).", "PBEsol relaxation (6 atoms, 192 k-points, 9 steps): 17 s on 4 vCPUs (Intel Xeon).", "PBEsol+SOC DFPT electron–phonon coupling with its ground state, Boltzmann resistivity and Eliashberg equations (6 atoms, 162 k-points, 6-point q-mesh, 3,072-point fine k- and q-mesh): 94 min on 60 vCPUs (Intel Xeon).", "Together these used 94 vCPU-hours."]}}